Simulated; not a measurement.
{"formula": "Rb2LiUBr6", "space_group": "Fm-3m", "property": "relaxed structure and formation energy", "method": {"name": "r²SCAN+U (U = 1 eV on uranium)", "program": "dft", "known_error": "On oxides and halides of Ce and uranium in our tests, it missed measured formation enthalpies by 0.04 eV per atom on average."}, "notes": ["A learned potential took the relaxation's first steps, and DFT finished it. No distortion of lower symmetry was looked for, except any that an order of spins or orbitals brings, so the crystal may be unstable against one.", "The values with spin–orbit coupling rest on a further run, with no atom moved and the spins started along c. All the others leave it out.", "The hull is built from a list of measured and predicted phases of these elements, in the same method. Most of those were relaxed by a learned potential and then loosely by DFT, which in a few left the potential's cell as it was.", "The energies of the metals with a U, and of O₂, F₂ and Cl₂, each have a shift that is fitted to measured formation enthalpies.", "The formation energy is relative to bcc Rb, bcc Li, uranium's fitted energy and solid Br₂.", "Our list of phases has no other structure of this formula, so none was compared.", "The moments on uranium are the spins alone, without the orbital moment, which opposes the spin and is usually as large or larger. The real moments on uranium, and their order, may be quite different, or they may vanish.", "Uranium has no stable isotope, so this crystal is radioactive.", "The formation energy isn't corrected for spin–orbit coupling.", "In our tests on UO₂, CeO₂ and CeF₃, the gap in r²SCAN+U was about 1 to 3 eV too narrow (against the measured gaps in Chen and Kaltsoyannis, J. Phys. Chem. C 126, 11426, 2022; Lukens et al., Chemical Science, 2023; and Itoh et al., Journal of Luminescence, 2009).", "With spin–orbit coupling a gap in r²SCAN+U is usually too narrow, so it needn't be nearer the real one than the gap without.", "r²SCAN+U can choose the wrong magnetic order, or give one to a crystal that really has none."], "caution": "Some of these results are doubtful; see the notes after them.", "values": {"formation_energy_eV_per_atom": -1.872, "energy_above_hull_meV_per_atom": 43, "band_gap_eV": 2.43, "gap_is_direct": false, "least_direct_gap_eV": 2.47, "density_g_per_cm3": 4.24, "volume_Å3_per_atom": 35.06, "magnetic_order": "ferromagnetic", "kind_of_order_is_decided_in_this_method": false, "net_moment_μB_per_formula_unit": 3.0, "band_gap_with_spin_orbit_eV": 2.16, "dimensions_of_bonding": 3, "is_polar": false, "nearest_neighbours_Å": {"Li–Br": 2.71, "U–Br": 2.89, "Rb–Br": 3.96}, "neighbours": {"Rb": "12 Br at 3.96 Å [RbBr₁₂ cuboctahedron]", "Li": "6 Br at 2.71 Å [LiBr₆ octahedron]", "U": "6 Br at 2.89 Å [UBr₆ octahedron]", "Br": "1 Li at 2.71 Å, 1 U at 2.89 Å and 4 Rb at 3.96 Å"}, "lowest_mixture_of_other_formulas": [{"formula": "Rb2UBr5", "space_group": "Pnma", "share_of_atoms": 0.8, "formation_energy_eV_per_atom": -1.958, "structure_is_from": "the Materials Project"}, {"formula": "LiBr", "space_group": "P6_3mc", "share_of_atoms": 0.2, "formation_energy_eV_per_atom": -1.743, "structure_is_from": "the Materials Project"}], "energy_above_that_mixture_meV_per_atom": 43}, "structure": {"cell": {"a": 11.193}, "sites": [["Rb", "8c", 0.25, 0.25, 0.25], ["Li", "4a", 0, 0, 0], ["U", "4b", 0.5, 0.5, 0.5], ["Br", "24e", 0.2419, 0, 0]], "relaxed_in": "r²SCAN+U (U = 1 eV on uranium)", "before_relaxation": {"source": "a calculated one from the Alexandria database", "space_group": "Fm-3m", "cell": {"a": 11.272}, "sites": [["Rb", "8c", 0.25, 0.25, 0.25], ["Li", "4a", 0, 0, 0], ["U", "4b", 0.5, 0.5, 0.5], ["Br", "24e", 0.2437, 0, 0]]}}, "notes_on_the_results": {"notes": ["Through its 6 Br, Li shares corners with 6 U. Through its 6 Br, U shares corners with 6 Li. That count leaves out Rb.", "The LiBr in the mixture lies 7 meV per atom below its usual form, which is in space group Fm-3m (COD 9008664).", "The magnetic order is undecided, since the lowest states are too close to rank with confidence. The spins lie 7.9 Å or more apart and hardly couple, so they would be paramagnetic at all but the lowest temperatures.", "Occupations of the f shells' natural orbitals, out of 1 for each spin, with U = 1 eV on uranium: U, majority 1.00 × 3, 0.05 × 3, 0.00 and minority 0.04 × 3, 0.01 × 3, 0.00. These 5f orbitals are found without spin–orbit coupling, which would mix them, so the real states are combinations of them.", "The electrons with a U may settle in several states, and this is the lowest that a search found in this cell.", "The band gap is indirect, from L to Γ. Both edges of the gap belong to the majority spin. The least direct gap within one spin lies at Γ."]}, "run_times": {"relaxation_and_ground_state": ["The learned potential PET-OMat, first guess at the structure, which DFT may not use (10 atoms): 6 s on 4 vCPUs (Intel Xeon).", "r²SCAN+U single point, 8 runs: from 8 s (10 atoms, 16 k-points, light settings) to 40 s (20 atoms, 8 k-points, spin-polarised, light settings) on 4 vCPUs (Intel Xeon), summing to 3.1 min.", "r²SCAN+U search for the lowest filling of the orbitals, 2 runs (10 atoms, 2×2×2 k-mesh, spin-polarised, light settings): 10 to 12 s each on 4 vCPUs (Intel Xeon).", "r²SCAN+U relaxation (10 atoms, 3×3×3 k-mesh, spin-polarised, 6 steps): 85 s on 4 vCPUs (Intel Xeon).", "r²SCAN+U relaxation, 3 runs (spin-polarised, 2 steps): from 18 s (10 atoms, 5×5×5 k-mesh) to 36 s (20 atoms, 64 k-points) on 16 vCPUs (Intel Xeon), summing to 73 s.", "r²SCAN+U single point with band energies, 3 runs (10 atoms, spin-polarised): from 27 s (16 k-points, bands at 9 k-points) to 51 s (128 k-points, bands at 20 k-points) on 4 vCPUs (Intel Xeon), summing to 2.0 min.", "r²SCAN+U+SOC single point with band energies, 2 runs (10 atoms, 16 k-points): 35 s (bands at 9 k-points) and 1.9 min (with a search for the band edges over many further k-points) on 16 vCPUs (Intel Xeon).", "Together these used 88 vCPU-minutes."]}}